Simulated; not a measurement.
{"formula": "ScNi2", "space_group": "Fd-3m", "property": "surface energy and work function", "of": {"face": "(1 1 1)", "terminations": ["Sc, with Ni at 0.49 Å beneath it as cut", "3 Ni, with Sc at 1.48 Å beneath it as cut"]}, "method": {"name": "r²SCAN on a slab", "program": "dft", "known_error": "In our r²SCAN tests, work functions were 0.2 eV too low on average and up to 0.7 (37 faces of 16 crystals), and five elements' mean surface energies within 21% of measurement; compounds' are untested."}, "notes": ["The slab has no spin, so any moment that Ni would take up at the face is left out.", "The surface stress is rough: in our test on one face of a metal, it went from 0.8 to 1.9 N/m with the mesh and the thickness.", "The cut breaks 44.3 Sc–Ni (2.84 Å), 14.8 Ni–Ni (2.42 Å) and 4.9 Sc–Sc (2.97 Å) bonds per nm², for the two new faces together.", "The slab's two sides differ, so its energy and stress are their means, and any pair of numbers is in the order of the terminations.", "The slab is bare and stoichiometric. A learned potential (PET-OMat) chose its cut and starting positions, from which r²SCAN relaxed it, with its middle held. A reconstruction may have been missed, and no other thickness was tried."], "values": {"mean_surface_energy_J_per_m2": 2.13, "work_function_eV": [3.69, 4.71], "mean_tensile_surface_stress_averaged_over_directions_N_per_m": 1.5, "outer_atoms_move_out_from_slab_middle_A": [{"Sc": 0.03}, {"Ni": -0.14}]}, "structure": {"origin_choice": 2, "cell": {"a": 6.848}, "sites": [["Sc", "8a", 0.125, 0.125, 0.125], ["Ni", "16d", 0.5, 0.5, 0.5]], "relaxed_in": "r²SCAN", "starting_structure": "a measured one from the Crystallography Open Database", "slab": {"atoms": 24, "thickness_A": 15.8, "surface_cell": {"a": 4.84, "b": 4.84, "gamma": 120.0}}}, "ground_state": {"method": "r²SCAN", "program": "dft", "energy_above_hull_meV_per_atom": 0, "magnetic_order": "none"}, "notes_on_the_results": {"notes": ["Another cut of this face gives 2.1 J/m², as the mean of its two sides.", "Another cut of this face gives 2.16 J/m²."]}, "run_times": {"this_property": ["The learned potential PET-OMat, first guess at the structure, which DFT may not use (6 atoms): 8 s on 4 vCPUs (Intel Xeon).", "The learned potential PET-OMat, screening and relaxations of candidate slabs, 3 runs (at most 112 atoms): from 33 s (1 face) to 2.0 min (7 faces) on 16 vCPUs (AMD EPYC), summing to 3.6 min.", "r²SCAN relaxation in a fixed cell, 8 runs (cell with vacuum): from 26 s (24 atoms, 64 k-points, 4 steps) to 2.5 min (48 atoms, 40 k-points, 4 steps) on 16 vCPUs (AMD EPYC), summing to 9.8 min.", "r²SCAN single point, 11 runs: from 23 s (12 atoms, 1,216 k-points) to 2.5 min (60 atoms, 72 k-points, cell with vacuum) on 16 vCPUs (AMD EPYC), summing to 14 min.", "r²SCAN single point, 3 runs (6 atoms): from 45 s (2,448 k-points) to 92 s (2,592 k-points) on 4 vCPUs (AMD EPYC), summing to 3.0 min.", "Together these used 7.6 vCPU-hours.", "These runs were for 8 cuts of its faces together."]}}